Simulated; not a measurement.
{"title": "CH₃* + H* → CH₄(g), at neighbouring atoms of two dimers in one row (Ge–CH₃ and Sn–H) on otherwise H-covered Ge(001)-2×1", "sort": "recombinative desorption", "process": "epitaxy on Ge from the vapour, or its doping, pretreatment or contamination", "equation": "CH₃* + H* → CH₄(g)", "surface": "H-covered Ge(001)-2×1: rows of dimers, eight to a cell. Each dangling bond bears H, except at the reacting site. The site is neighbouring atoms of two dimers in one row (Ge and Sn), of which the first bears CH₃ and the second H. In the equation, * marks a group on the surface.", "series": [{"series": "recombinative desorption, as the reaction changes (crystal: Ge; face: (001)-2×1; cover of the other sites: H; site: neighbouring atoms of two dimers in one row; site's atoms: Ge and Sn)", "what_changes": "the reaction", "here": "CH₃* + H* → CH₄(g), at neighbouring atoms of two dimers in one row (Ge–CH₃ and Sn–H)"}, {"series": "recombinative desorption, as the site's atoms change (reaction: CH₃* + H* → CH₄(g); crystal: Ge; face: (001)-2×1; cover of the other sites: H; site: neighbouring atoms of two dimers in one row)", "what_changes": "the site's atoms", "here": "at neighbouring atoms of two dimers in one row (Ge–CH₃ and Sn–H)"}, {"series": "recombinative desorption, as the site changes (reaction: CH₃* + H* → CH₄(g); crystal: Ge; face: (001)-2×1; cover of the other sites: H; site's atoms: Ge and Sn)", "what_changes": "the site", "here": "at neighbouring atoms of two dimers in one row (Ge–CH₃ and Sn–H)"}, {"series": "recombinative desorption, as the cover of the other sites changes (reaction: CH₃* + H* → CH₄(g); crystal: Ge; face: (001)-2×1; at neighbouring atoms of two dimers in one row (Ge–CH₃ and Sn–H))", "what_changes": "the cover of the other sites", "here": "H"}], "method": {"slab": "The slab has 7 atomic layers, and was built at the bulk's r²SCAN+rVV10 lattice constants. Its lowest two layers are held, as is the underside's ending of H. The top's reconstruction and cover were chosen, and weren't tested against others. For this record DFT relaxed all but the 64 held atoms of the slab's 163 (SnGe₁₁₁CH₅₀), in a periodic cell of 16.00 by 16.00 Å at 90° (2.56 nm²) that is 27.5 Å high.", "dft": "Plane-wave PAW DFT in our DFT code, with a cutoff of 510 eV (around which the plane waves fade out), the single k-point (0.25, 0.25), Gaussian smearing of 0.02 eV and a dipole correction. Each gas is one molecule in a box, at the same cutoff. Structures were converged on r²SCAN+rVV10's own forces, to 0.03 eV/Å unless a doubt says otherwise, by our optimiser, in which a learned potential only chooses the next point. Each energy is then a single point with a search for lower electronic states, magnetic ones included. The values in HSE06-D3(BJ), rev-vdW-DF2 and RPBE are such single points on r²SCAN+rVV10's structures, and not those methods' own minima or saddles. RPBE has no dispersion term, so can put a state that dispersion binds, as it does a large adsorbed molecule, far too high.", "search": "Paths were searched with the potential PET-MAD (PET-MAD-S 1.6, learned from r²SCAN without spin), with D3(BJ) added. From 1 choice of reacting atoms it relaxed 98 poses with the bonds half made, tried to climb from 4 of them to saddles, and drove the bonds from 10 other starts, and found 10 paths, repeats included. 2 of the lowest paths were then tried in DFT. The record gives one that runs downhill from the gas if there is one, and otherwise the lowest, preferring those without side reactions. Each saddle has a negative curvature in DFT, and was followed down on both sides. A lower path, or another reaction altogether, may exist.", "clusters": "A value “on a cluster” is the slab's in HSE06-D3(BJ), plus the named method's less HSE06-D3(BJ)'s on CH18Ge8Sn, which is cut from each structure around the reacting atoms, with H on its 12 cut bonds. A gas is its own cluster. Those runs are our DFT code's, all-electron and scalar-relativistic, with the functionals in x2c-TZVPPall with added diffuse functions, and with no counterpoise correction. Whatever the cluster leaves out, such as most of a molecule's binding by dispersion, stays the hybrid's. As a test of the cut, the change from r²SCAN+rVV10 to HSE06-D3(BJ) in the barrier differs by 0.03 eV between cluster and slab, or 2% of that value.", "zero_point_terms": "They are harmonic, from the vibrations of 14 atoms at and around the reacting bonds, with all the others held. Each is for r²SCAN+rVV10's own states, and needn't suit a method whose value is between others."}, "known_errors": ["This sort of step missed our check against measurements. Against 6 measured barriers to the desorption of H₂ from Si, Ge and diamond, and of HCl and HBr from Ge, with zero-point terms added and the lowest of our mechanisms for each, r²SCAN+rVV10 was off by 0.33 eV on average (15% of their mean size), and too high in 4. On the same structures the error was 0.34 eV (15%) in HSE06-D3(BJ), 0.43 eV (19%) in rev-vdW-DF2, 0.49 eV (21%) in RPBE. Of 8 differences over 0.3 eV between those cases, r²SCAN+rVV10 had the right sign in 8, and was off by 0.63 eV (39%) on average. Most of the references rest on desorption peaks with an assumed prefactor, and are uncertain by about 15%. The largest misses, on diamond, are each for one mechanism. ", "In 94 random steps of this kind, a second search with two to four times the tries found a path more than 0.1 eV lower, or one with no barrier, in 6, where barriers averaged 1.0 eV. Six slower ones hadn't ended, and neither search can find a mechanism that wasn't among its routes.", "On our structures, mostly of non-metals, VASP's single points repeated 133 of r²SCAN+rVV10's barriers to 0.008 eV on average (1% of their mean size), and 159 reaction energies to 0.012 eV (1%). A finer k-mesh moved such values by under 0.01 eV on average (under 1%), and by 0.17 eV at most.", "Energies are electronic ones, extrapolated to no smearing, with no zero-point, thermal or entropy terms and no spin–orbit coupling. They hold for this slab and coverage, and the slab's size wasn't varied for this case."], "reacting_bonds": {"site_and_mechanism": "the two groups join and leave", "bonds_to_form": ["C160–H159"], "bonds_to_break": ["Ge11–C160", "Sn15–H159"]}, "outcome": "One saddle was found on the path.", "values": [{"quantity": "barrier", "definition": "The energy of the saddle less that of the surface before the step.", "eV": {"r²SCAN+rVV10": 2.23, "HSE06-D3(BJ)": 2.36, "rev-vdW-DF2": 1.94, "RPBE": 2.01, "ωB97M-V on a cluster": 2.68}, "agreement": "The slab's 3 methods with dispersion span 0.42 eV, or 19% of r²SCAN+rVV10's value.", "zero_point_term_to_add_eV": {"r²SCAN+rVV10": -0.09}}, {"quantity": "reverse barrier", "definition": "The energy of the saddle less that of the path's end.", "eV": {"r²SCAN+rVV10": 1.52, "HSE06-D3(BJ)": 1.65, "rev-vdW-DF2": 1.61, "RPBE": 1.77, "ωB97M-V on a cluster": 1.84}, "agreement": "The slab's 3 methods with dispersion span 0.13 eV, or 9% of r²SCAN+rVV10's value.", "zero_point_term_to_add_eV": {"r²SCAN+rVV10": -0.15}}, {"quantity": "reaction energy", "definition": "The energy of the products apart less that of the surface before the step. It's negative where the step releases energy. The surface after is the lowest of 3 relaxed forms.", "eV": {"r²SCAN+rVV10": 0.87, "HSE06-D3(BJ)": 0.91, "rev-vdW-DF2": 0.47, "RPBE": 0.17, "ωB97M-V on a cluster": 1.04}, "agreement": "The slab's 3 methods with dispersion agree on the sign, and span 0.44 eV, or 51% of r²SCAN+rVV10's value. RPBE, without dispersion, has the same sign as r²SCAN+rVV10.", "zero_point_term_to_add_eV": {"r²SCAN+rVV10": 0.04}}, {"quantity": "reaction energy before anything leaves", "definition": "The energy of the path's end less that of the surface before the step.", "eV": {"r²SCAN+rVV10": 0.71, "HSE06-D3(BJ)": 0.7, "rev-vdW-DF2": 0.33, "RPBE": 0.24, "ωB97M-V on a cluster": 0.84}, "agreement": "The slab's 3 methods with dispersion agree on the sign, and span 0.38 eV, or 54% of r²SCAN+rVV10's value. RPBE, without dispersion, has the same sign as r²SCAN+rVV10.", "zero_point_term_to_add_eV": {"r²SCAN+rVV10": 0.06}}, {"quantity": "desorption energy of what leaves", "definition": "The energy of the products apart less that of the path's end. It includes the surface's relaxation afterwards, and no barrier to it was searched for.", "eV": {"r²SCAN+rVV10": 0.16, "HSE06-D3(BJ)": 0.21, "rev-vdW-DF2": 0.14, "RPBE": -0.07, "ωB97M-V on a cluster": 0.2}, "agreement": "The slab's 3 methods with dispersion agree on the sign, and span 0.07 eV, or 44% of r²SCAN+rVV10's value. RPBE, without dispersion, has the opposite sign to r²SCAN+rVV10.", "zero_point_term_to_add_eV": {"r²SCAN+rVV10": -0.03}}], "rate_constants": {"about": "log₁₀ of rates in s⁻¹ over one saddle at one site, by harmonic transition-state theory. Each takes its method's energies, and r²SCAN+rVV10's quantum vibrations of the atoms that the zero-point terms cover, with those under 50 cm⁻¹ raised to that. The spread is that of the methods with dispersion. It isn't the whole error, since tunnelling, other paths, anharmonic motion and the other atoms' entropy are left out. None is given where a barrier is too low for the theory, or from a molecule that the method binds by under 3kT. They haven't been checked against measurements, and aren't rates of growth or etching.", "tables": [{"of": "From the surface before the step over the saddle.", "rates": [{"celsius": 300, "log10_per_second": {"r²SCAN+rVV10": -6.1, "HSE06-D3(BJ)": -7.1, "rev-vdW-DF2": -3.5, "RPBE": -4.1, "ωB97M-V on a cluster": -10.0}, "spread_in_decades": 6.5}, {"celsius": 400, "log10_per_second": {"r²SCAN+rVV10": -3.2, "HSE06-D3(BJ)": -4.1, "rev-vdW-DF2": -1.0, "RPBE": -1.5, "ωB97M-V on a cluster": -6.5}, "spread_in_decades": 5.5}, {"celsius": 500, "log10_per_second": {"r²SCAN+rVV10": -1.1, "HSE06-D3(BJ)": -1.9, "rev-vdW-DF2": 0.8, "RPBE": 0.3, "ωB97M-V on a cluster": -4.0}, "spread_in_decades": 4.8}]}, {"of": "Backwards from the path's end over the saddle. The molecule can desorb instead, so this doesn't rank gases by how readily they react.", "rates": [{"celsius": 300, "log10_per_second": {"r²SCAN+rVV10": null, "HSE06-D3(BJ)": -2.8, "rev-vdW-DF2": null, "RPBE": null, "ωB97M-V on a cluster": -4.5}}, {"celsius": 400, "log10_per_second": {"r²SCAN+rVV10": null, "HSE06-D3(BJ)": -0.9, "rev-vdW-DF2": null, "RPBE": null, "ωB97M-V on a cluster": -2.3}}]}]}, "states": {"about": "All of these are r²SCAN+rVV10's, unless a key names another method. An atom's number is its place in the cell, and a bonded neighbour is any atom within about 1.3 times the sum of the covalent radii, which at a saddle can be a mere contact. Energies count from the surface before the step, with any arriving gas far away. An imaginary wavenumber is from DFT's curvature along a direction that the optimiser's model gave, so its size is a lower limit. Stiff vibrations are the harmonic ones above 1300 cm⁻¹, of the atoms around the reacting bonds alone. Bader's charges are left out where their basins were doubtful, and on a slab with covalent bonds between like atoms, where their signs can mislead. Löwdin's are on another scale, and are too positive by the electrons that their orbitals miss, as their mean shows. A slab's gap and edges are those of the whole thin slab at its k-points, surface states and underside included, so they aren't the material's own. Those points omit Γ, so they can overstate even the slab's gap, and serve only to compare states. Where a molecule has no bound empty level, its LUMO is a state of its box. The dipole is the whole cell's, and is positive where its positive end is on top.", "in_order": [{"state": "the surface before the step", "is": "a minimum", "energy_eV": 0.0, "lengths_Å": {"C160–H159": 4.05, "Ge11–C160": 1.97, "Sn15–H159": 1.72}, "stiff_vibrations_per_cm": [1448, 1450, 1843, 2039, 2051, 3035, 3126, 3129], "bonded_neighbours_Å": {"Ge11": "C160 1.97, Ge23 2.43, Ge27 2.44, Ge12 2.50", "Sn15": "H159 1.72, Ge31 2.61, Ge27 2.61, Ge16 2.67", "H159": "Sn15 1.72", "C160": "H162 1.09, H163 1.09, H161 1.09, Ge11 1.97"}, "loewdin_charges_e": {"Ge11": 0.3, "Sn15": 0.33, "H159": -0.08, "C160": -0.67, "mean of all atoms": 0.03}, "gap_eV": {"r²SCAN+rVV10": 1.78, "HSE06-D3(BJ)": 2.17}, "band_edges_from_the_vacuum_eV": {"r²SCAN+rVV10": {"highest_filled": -5.04, "lowest_empty": -3.27}, "HSE06-D3(BJ)": {"highest_filled": -5.22, "lowest_empty": -3.05}}, "dipole_e_Å": 0.29}, {"state": "the path's start", "is": "a minimum", "energy_eV": 0.0, "lengths_Å": {"C160–H159": 4.06, "Ge11–C160": 1.97, "Sn15–H159": 1.72}}, {"state": "the saddle", "is": "a saddle", "energy_eV": 2.23, "lengths_Å": {"C160–H159": 1.47, "Ge11–C160": 2.2, "Sn15–H159": 2.05}, "angles_deg": {"Ge11–C160–H159": 79, "Sn15–H159–C160": 175}, "imaginary_wavenumber_per_cm": 1257, "stiff_vibrations_per_cm": [1310, 1421, 1462, 2031, 2038, 2844, 3043, 3134], "bonded_neighbours_Å": {"Ge11": "C160 2.20, Ge27 2.43, Ge23 2.49, Ge12 2.51", "Sn15": "H159 2.05, Ge27 2.63, Ge16 2.71, Ge31 2.72", "H159": "Sn15 2.05", "C160": "H163 1.09, H162 1.09, H161 1.11, Ge11 2.20"}, "loewdin_charges_e": {"Ge11": 0.25, "Sn15": 0.08, "H159": 0.12, "C160": -0.68, "mean of all atoms": 0.03}, "gap_eV": {"r²SCAN+rVV10": 1.61, "HSE06-D3(BJ)": 1.98}, "dipole_e_Å": 0.4}, {"state": "the path's end", "is": "a minimum", "energy_eV": 0.71, "lengths_Å": {"C160–H159": 1.09, "Ge11–C160": 3.3, "Sn15–H159": 3.54}, "bonded_neighbours_Å": {"Ge11": "Ge27 2.40, Ge23 2.41, Ge12 2.50", "Sn15": "Ge27 2.71, Ge31 2.71, Ge16 2.77", "H159": "C160 1.09", "C160": "H163 1.09, H162 1.09, H161 1.09, H159 1.09"}, "loewdin_charges_e": {"Ge11": 0.21, "Sn15": 0.07, "H159": 0.19, "C160": -0.63, "mean of all atoms": 0.03}, "gap_eV": {"r²SCAN+rVV10": 1.06, "HSE06-D3(BJ)": 1.41}, "dipole_e_Å": 0.23}, {"state": "the surface after the step", "is": "a minimum", "stiff_vibrations_per_cm": [2020, 2049], "bonded_neighbours_Å": {"Ge11": "Ge27 2.40, Ge23 2.41, Ge12 2.51", "Sn15": "Ge31 2.71, Ge27 2.71, Ge16 2.77"}, "loewdin_charges_e": {"Ge11": 0.2, "Sn15": 0.08, "mean of all atoms": 0.03}, "gap_eV": {"r²SCAN+rVV10": 0.89, "HSE06-D3(BJ)": 1.24}, "band_edges_from_the_vacuum_eV": {"r²SCAN+rVV10": {"highest_filled": -5.06, "lowest_empty": -4.18}, "HSE06-D3(BJ)": {"highest_filled": -5.2, "lowest_empty": -3.97}}, "dipole_e_Å": 0.15}, {"state": "the leaving gas", "is": "a molecule of CH₄", "lengths_Å": {"C160–H159": 1.09}, "bonded_neighbours_Å": {"H159": "C160 1.09", "C160": "H163 1.09, H159 1.09, H161 1.09, H162 1.09"}, "loewdin_charges_e": {"H159": 0.21, "C160": -0.65, "mean of all atoms": 0.04}, "homo_lumo_gap_eV": {"r²SCAN+rVV10": 9.74, "HSE06-D3(BJ)": 10.18}}]}, "structures": {"about": "Positions in Å of the reacting groups and the atoms that hold them, with the vacuum along +z. The slab is periodic in its plane, so two bonded atoms may be printed a cell apart. The minima and saddles are r²SCAN+rVV10's.", "the path's start": "Ge11 8.74 7.95 15.36; Ge12 11.24 7.99 15.33; Sn15 8.73 12.00 15.54; Ge16 11.39 12.00 15.39; Ge23 8.12 5.99 14.06; Ge27 8.09 9.92 14.08; Ge31 8.09 14.07 14.08; H159 8.12 12.01 17.15; C160 8.04 7.95 17.20; H161 8.39 7.06 17.72; H162 8.39 8.83 17.73; H163 6.95 7.95 17.18", "the saddle": "Ge11 8.76 8.20 15.18; Ge12 11.26 8.05 15.30; Sn15 8.67 11.82 15.78; Ge16 11.34 11.97 15.40; Ge23 8.09 6.03 14.16; Ge27 8.14 10.13 13.85; Ge31 8.08 13.95 14.20; H159 8.33 10.01 16.69; C160 8.09 8.66 17.23; H161 8.12 7.55 17.28; H162 8.73 8.95 18.06; H163 7.05 8.91 17.40", "the path's end": "Ge11 8.85 8.05 14.86; Ge12 11.32 8.02 15.27; Sn15 8.59 12.03 16.04; Ge16 11.29 12.02 15.46; Ge23 8.08 5.92 14.03; Ge27 8.06 10.19 14.12; Ge31 8.12 13.93 14.16; H159 8.36 8.81 17.50; C160 8.09 7.92 18.07; H161 8.36 7.01 17.52; H162 8.64 7.93 19.01; H163 7.02 7.92 18.25"}, "run_times": ["relaxations with the learned potential PET-MAD and D3(BJ) (163 atoms): 50 s on 8 vCPUs (Intel Xeon).", "search for the step's paths with the learned potential PET-MAD and D3(BJ) (163 atoms): 2,575 s on 16 vCPUs (AMD EPYC).", "r²SCAN+rVV10 relaxation in our DFT code, with the learned potential PET-MAD choosing the steps, 9 runs (158 to 165 atoms): 186 to 1,679 s each on 16 vCPUs (AMD EPYC, Intel Xeon).", "r²SCAN+rVV10 single point in our DFT code, with a search for lower electronic states, 10 runs (158 to 163 atoms): 240 to 1,918 s each on 16 vCPUs (AMD EPYC, Intel Xeon).", "r²SCAN+rVV10 search for saddles and their ends in our DFT code, with the learned potential PET-MAD choosing the steps (163 atoms): 4,276 s on 16 vCPUs (Intel Xeon).", "r²SCAN+rVV10 relaxation of a molecule in our DFT code, with the learned potential PET-MAD choosing the steps (5 atoms): 18 s on 8 vCPUs (AMD EPYC).", "r²SCAN+rVV10 single point of a molecule in our DFT code, with a search for lower electronic states (5 atoms): 44 s on 8 vCPUs (Intel Xeon).", "rev-vdW-DF2 single point of a molecule in our DFT code, with a search for lower electronic states (5 atoms): 30 s on 8 vCPUs (Intel Xeon).", "RPBE single point of a molecule in our DFT code, with a search for lower electronic states (5 atoms): 9 s on 8 vCPUs (AMD EPYC 9755).", "HSE06-D3(BJ) single point of a molecule in our DFT code, with a search for lower electronic states (5 atoms): 19 s on 8 vCPUs (AMD EPYC 9755).", "rev-vdW-DF2 single point in our DFT code, with a search for lower electronic states (163 atoms): 236 s on 16 vCPUs (AMD EPYC).", "RPBE single point in our DFT code, with a search for lower electronic states (163 atoms): 601 s on 16 vCPUs (Intel Xeon).", "HSE06-D3(BJ) single point in our DFT code, with a search for lower electronic states (163 atoms): 45 s on one H100.", "rev-vdW-DF2 single points on 3 structures in our DFT code, with a search for lower electronic states (163 atoms): 790 s on 16 vCPUs (AMD EPYC).", "RPBE single points on 3 structures in our DFT code, with a search for lower electronic states (163 atoms): 631 s on 16 vCPUs (AMD EPYC).", "HSE06-D3(BJ) single points on 3 structures in our DFT code, with a search for lower electronic states (163 atoms): 131 s on one H100.", "r²SCAN+rVV10 force constants by finite differences in our DFT code, 4 runs (158 to 163 atoms): 1,567 to 7,933 s each on 16 vCPUs (AMD EPYC, Intel Xeon).", "r²SCAN+rVV10 force constants by finite differences in our DFT code (5 atoms): 156 s on 8 vCPUs (Intel Xeon).", "single points of a molecule or a capped cluster in HSE06-D3(BJ), ωB97M-V, r²SCAN+rVV10, in a triple-zeta basis, in our DFT code, 3 runs (28 atoms): 40 to 47 s each on 16 vCPUs (AMD EPYC, AMD EPYC 9755).", "single points of a molecule or a capped cluster in HSE06-D3(BJ), ωB97M-V, r²SCAN+rVV10, in a triple-zeta basis, in our DFT code, 2 runs (5 to 23 atoms): 4 to 55 s each on 8 vCPUs (AMD EPYC 9755)."]}